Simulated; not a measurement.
{"series": "Ba on Ga's site in different crystals", "what_changes": "the host, in order of its band gap", "about": "These values are gathered from the members' own records, and the series may have further members that aren't given here. A pair of members is compared in the methods that have both. The methods disagree on it if two put it in opposite orders, each by more than any stated margin, and it's otherwise too close to tell if one is within that margin. Signs are counted likewise. A percentage is null where the mean size is within the margin. Agreement between methods doesn't show that they're right.", "quantities": [{"quantity": "the donor level, at which it stops being positive, in eV below the conduction-band bottom", "methods_and_checks": ["Each member is one guest atom in a supercell at one k-point, corrected for the cell's size, and usually by a larger cell in r²SCAN, which in narrow gaps has four. With VASP its structures were searched for in PBEsol and relaxed in r²SCAN, with rVV10 where that is named. The hybrids HSE06 and DD-RSH-CAM, in our DFT code, start mainly from those and from each other's, and r²SCAN's levels are set against HSE06's band edges, so the three aren't independent. Spin–orbit coupling is left out. Where an element has several sites, members may be on different ones. A value that isn't settled is left out, and the members' own records have further doubts. On 104 measured levels r²SCAN was 14% of the gap off on average, which passed our mark. It missed on 3d metals on a site and in Ge. On 105 measured levels HSE06 was 13% of the gap off on average, which passed our mark. It missed on 3d metals on a site, on interstitials and in Ge. On 98 measured levels DD-RSH-CAM was 16% of the gap off on average, which passed our mark. It missed on 3d metals on a site, on interstitials, in Ge, on single acceptors, on interstitial hydrogen and on 3d metals. The tests of the method as it's run here weren't blind: the calculation, and our rules for which values count, were refined after results on those cases had been seen, though nothing was fitted to them. In earlier blind tests against measurement, all three passed our mark on hydrogen and missed it on single donors, and r²SCAN passed it on 3d metals and missed it on single acceptors. A level in the gap is never negative, so the tally of signs says nothing here."], "members": [{"member": "GaSb (F-43m)", "r²SCAN+rVV10": 0.69, "HSE06": 0.71, "DD-RSH-CAM": 0.82}, {"member": "GaAlSb2 (P-4m2)", "note": "None is counted, though there may be one, in each method."}, {"member": "GaAs (F-43m)", "r²SCAN": 1.12, "HSE06": 1.06, "DD-RSH-CAM": 1.21}, {"member": "Ga7AlAs8 (F-43m)", "note": "None is counted, though there may be one, in r²SCAN. It isn't settled in HSE06 and DD-RSH-CAM. At a charge of +1 the larger supercell gave no usable energy for its lowest state."}, {"member": "Ga3AlAs4 (P-43m)", "r²SCAN": 1.44, "HSE06": 1.45, "DD-RSH-CAM": 1.61}, {"member": "GaAlAs2 (P-4m2)", "note": "None was found in r²SCAN. None is counted, though there may be one, in HSE06.", "DD-RSH-CAM": 1.72}, {"member": "ZnInGaO4 (R3m)", "note": "None is counted, though there may be one, in r²SCAN. In HSE06 and DD-RSH-CAM a state came from a start with a further trapped hole, which r²SCAN wasn't given.", "HSE06": 2.63, "DD-RSH-CAM": 2.82}, {"member": "GaP (F-43m)", "r²SCAN": 1.82, "HSE06": 1.74, "DD-RSH-CAM": 1.68}, {"member": "Ga3AlP4 (P-43m)", "r²SCAN": 1.94, "HSE06": 1.96, "DD-RSH-CAM": 1.94}, {"member": "GaAl3P4 (P-43m)", "r²SCAN": 1.85, "HSE06": 1.87, "DD-RSH-CAM": 1.9}, {"member": "GaN (P6_3mc)", "r²SCAN": 2.54, "HSE06": 2.73, "DD-RSH-CAM": 2.67}, {"member": "Ga2O3 (C2/m)", "note": "It is (+2/0) in r²SCAN. It is (+2/−1) in HSE06 and DD-RSH-CAM. It rests on a trapped carrier's orbital in r²SCAN.", "r²SCAN": 2.67, "HSE06": 2.56, "DD-RSH-CAM": 3.01}, {"member": "Ga2O3 (R-3c)", "note": "None is counted, though there may be one, in r²SCAN. It isn't settled in HSE06 and DD-RSH-CAM."}, {"member": "GaAl7N8 (Cm)", "note": "It isn't settled in r²SCAN. HSE06 isn't given the part of the larger supercell's change that it has already gained.", "HSE06": 4.28, "DD-RSH-CAM": 4.4}], "agreement": {"margin": 0.05, "all methods": {"on_each_member's_sign": {"agree": 10, "disagree": 0}, "on_each_pair's_order": {"agree": 40, "disagree": 3, "too_close_to_tell": 2}}, "HSE06 against DD-RSH-CAM": {"on_each_member's_sign": {"agree": 10, "disagree": 0}, "on_each_pair's_order": {"agree": 41, "disagree": 3, "too_close_to_tell": 1}, "mean_difference": -0.107, "mean_absolute_difference_as_percent_of_the_mean_size": 6.1, "mean_absolute_difference_in_changes_between_members_as_percent_of_their_mean_size": 14.1}, "r²SCAN against DD-RSH-CAM": {"on_each_member's_sign": {"agree": 7, "disagree": 0}, "on_each_pair's_order": {"agree": 19, "disagree": 0, "too_close_to_tell": 2}, "mean_difference": -0.0914, "mean_absolute_difference_as_percent_of_the_mean_size": 6.6, "mean_absolute_difference_in_changes_between_members_as_percent_of_their_mean_size": 23.9}}}, {"quantity": "the acceptor level, at which it turns negative, in eV above the valence-band top", "methods_and_checks": ["Each member is one guest atom in a supercell at one k-point, corrected for the cell's size, and usually by a larger cell in r²SCAN, which in narrow gaps has four. With VASP its structures were searched for in PBEsol and relaxed in r²SCAN, with rVV10 where that is named. The hybrids HSE06 and DD-RSH-CAM, in our DFT code, start mainly from those and from each other's, and r²SCAN's levels are set against HSE06's band edges, so the three aren't independent. Spin–orbit coupling is left out. Where an element has several sites, members may be on different ones. A value that isn't settled is left out, and the members' own records have further doubts. On 104 measured levels r²SCAN was 14% of the gap off on average, which passed our mark. It missed on 3d metals on a site and in Ge. On 105 measured levels HSE06 was 13% of the gap off on average, which passed our mark. It missed on 3d metals on a site, on interstitials and in Ge. On 98 measured levels DD-RSH-CAM was 16% of the gap off on average, which passed our mark. It missed on 3d metals on a site, on interstitials, in Ge, on single acceptors, on interstitial hydrogen and on 3d metals. The tests of the method as it's run here weren't blind: the calculation, and our rules for which values count, were refined after results on those cases had been seen, though nothing was fitted to them. In earlier blind tests against measurement, all three passed our mark on hydrogen and missed it on single donors, and r²SCAN passed it on 3d metals and missed it on single acceptors. A level in the gap is never negative, so the tally of signs says nothing here."], "members": [{"member": "GaSb (F-43m)", "r²SCAN+rVV10": 0.38, "HSE06": 0.28, "DD-RSH-CAM": 0.31}, {"member": "GaAlSb2 (P-4m2)", "note": "A spread carrier makes it less sure in HSE06 and DD-RSH-CAM.", "r²SCAN+rVV10": 0.21, "HSE06": 0.34, "DD-RSH-CAM": 0.37}, {"member": "GaAs (F-43m)", "r²SCAN": 0.64, "HSE06": 0.61, "DD-RSH-CAM": 0.69}, {"member": "Ga7AlAs8 (F-43m)", "note": "At a charge of +1 the larger supercell gave no usable energy for its lowest state.", "r²SCAN": 0.65, "HSE06": 0.59, "DD-RSH-CAM": 0.68}, {"member": "Ga3AlAs4 (P-43m)", "r²SCAN": 0.74, "HSE06": 0.66, "DD-RSH-CAM": 0.74}, {"member": "GaAlAs2 (P-4m2)", "r²SCAN": 0.73, "HSE06": 0.66, "DD-RSH-CAM": 0.77}, {"member": "ZnInGaO4 (R3m)", "note": "It rests on a trapped carrier's orbital in r²SCAN. In HSE06 and DD-RSH-CAM a state came from a start with a further trapped hole, which r²SCAN wasn't given.", "r²SCAN": 1.32, "HSE06": 1.25, "DD-RSH-CAM": 2.56}, {"member": "GaP (F-43m)", "r²SCAN": 1.12, "HSE06": 1.04, "DD-RSH-CAM": 1.15}, {"member": "Ga3AlP4 (P-43m)", "r²SCAN": 1.09, "HSE06": 0.96, "DD-RSH-CAM": 1.09}, {"member": "GaAl3P4 (P-43m)", "r²SCAN": 1.08, "HSE06": 0.94, "DD-RSH-CAM": 1.09}, {"member": "GaN (P6_3mc)", "r²SCAN": 1.2, "HSE06": 1.02, "DD-RSH-CAM": 1.48}, {"member": "Ga2O3 (C2/m)", "note": "It is (+2/−1) in HSE06 and DD-RSH-CAM. It rests on a trapped carrier's orbital in r²SCAN.", "r²SCAN": 1.8, "HSE06": 1.64, "DD-RSH-CAM": 2.71}, {"member": "Ga2O3 (R-3c)", "note": "It rests on a trapped carrier's orbital in r²SCAN.", "r²SCAN": 1.83, "HSE06": 1.38, "DD-RSH-CAM": 2.25}, {"member": "GaAl7N8 (Cm)", "note": "It rests on a trapped carrier's orbital in r²SCAN. HSE06 isn't given the part of the larger supercell's change that it has already gained.", "r²SCAN": 1.92, "HSE06": 1.61, "DD-RSH-CAM": 2.28}], "agreement": {"margin": 0.05, "all methods": {"on_each_member's_sign": {"agree": 14, "disagree": 0}, "on_each_pair's_order": {"agree": 77, "disagree": 4, "too_close_to_tell": 10}}, "DD-RSH-CAM against HSE06": {"on_each_member's_sign": {"agree": 14, "disagree": 0}, "on_each_pair's_order": {"agree": 81, "disagree": 2, "too_close_to_tell": 8}, "mean_difference": 0.371, "mean_absolute_difference_as_percent_of_the_mean_size": 40.0, "mean_absolute_difference_in_changes_between_members_as_percent_of_their_mean_size": 89.3}, "r²SCAN against HSE06": {"on_each_member's_sign": {"agree": 12, "disagree": 0}, "on_each_pair's_order": {"agree": 56, "disagree": 0, "too_close_to_tell": 10}, "mean_difference": 0.147, "mean_absolute_difference_as_percent_of_the_mean_size": 14.2, "mean_absolute_difference_in_changes_between_members_as_percent_of_their_mean_size": 28.8}, "r²SCAN+rVV10 against HSE06": {"on_each_member's_sign": {"agree": 2, "disagree": 0}, "on_each_pair's_order": {"agree": 0, "disagree": 1}, "mean_difference": -0.015, "mean_absolute_difference_as_percent_of_the_mean_size": 37.1, "mean_absolute_difference_in_changes_between_members_as_percent_of_their_mean_size": 383.3}}}, {"quantity": "formation energy from the elements at 0 K, with the Fermi level in mid-gap, in eV", "methods_and_checks": ["The guest comes from its element at 0 K, and any atom that it replaces returns to its own, so no compound limits their chemical potentials. The Fermi level is in the middle of HSE06's gap, and each method has its own lowest charge there. The elements have r²SCAN's structures and magnetic orders in each method, but for weak moments and moves worth under 0.05 eV, and any change that r²SCAN found in a larger supercell is added in each. Unless it's noted otherwise, the r²SCAN and rev-vdW-DF2 values are VASP's, shifted by our DFT code's difference from it on single points in r²SCAN. The HSE06 value comes from the same code and supercells as its levels, with no dispersion forces. The rev-vdW-DF2 value comes from single points in VASP on r²SCAN's structures and spins, at each charge within 0.5 eV of the lowest in r²SCAN. HSE06's and rev-vdW-DF2's formation energies haven't been checked against measurements."], "members": [{"member": "GaSb (F-43m)", "r²SCAN+rVV10": 0.8, "HSE06": 1.16, "rev-vdW-DF2": 0.63}, {"member": "GaAlSb2 (P-4m2)", "r²SCAN+rVV10": 0.64, "HSE06": 0.93, "rev-vdW-DF2": 0.59}, {"member": "GaAs (F-43m)", "r²SCAN": 1.65, "HSE06": 1.89, "rev-vdW-DF2": 1.37}, {"member": "Ga7AlAs8 (F-43m)", "note": "At a charge of +1 the larger supercell gave no usable energy for its lowest state.", "r²SCAN": 1.59, "rev-vdW-DF2": 1.41}, {"member": "Ga3AlAs4 (P-43m)", "r²SCAN": 1.48, "HSE06": 1.68, "rev-vdW-DF2": 1.42}, {"member": "GaAlAs2 (P-4m2)", "r²SCAN": 1.35, "HSE06": 1.55, "rev-vdW-DF2": 1.3}, {"member": "ZnInGaO4 (R3m)", "note": "In HSE06 and DD-RSH-CAM a state came from a start with a further trapped hole, which r²SCAN wasn't given.", "r²SCAN": 2.83, "HSE06": 3.05, "rev-vdW-DF2": 2.65}, {"member": "GaP (F-43m)", "r²SCAN": 2.32, "HSE06": 2.5, "rev-vdW-DF2": 1.94}, {"member": "Ga3AlP4 (P-43m)", "r²SCAN": 2.31, "HSE06": 2.46, "rev-vdW-DF2": 2.16}, {"member": "GaAl3P4 (P-43m)", "r²SCAN": 2.1, "HSE06": 2.19, "rev-vdW-DF2": 2.0}, {"member": "GaN (P6_3mc)", "r²SCAN": 4.26, "HSE06": 4.44, "rev-vdW-DF2": 3.97}, {"member": "Ga2O3 (C2/m)", "r²SCAN": 3.24, "HSE06": 3.38, "rev-vdW-DF2": 2.98}, {"member": "Ga2O3 (R-3c)", "r²SCAN": 3.31, "rev-vdW-DF2": 3.11}, {"member": "GaAl7N8 (Cm)", "note": "HSE06 isn't given the part of the larger supercell's change that it has already gained.", "r²SCAN": 5.12, "HSE06": 5.1, "rev-vdW-DF2": 4.77}], "agreement": {"margin": 0.1, "all methods": {"on_each_member's_sign": {"agree": 14, "disagree": 0}, "on_each_pair's_order": {"agree": 79, "disagree": 0, "too_close_to_tell": 8}}, "HSE06 against rev-vdW-DF2": {"on_each_member's_sign": {"agree": 12, "disagree": 0}, "on_each_pair's_order": {"agree": 61, "disagree": 0, "too_close_to_tell": 5}, "mean_difference": 0.379, "mean_absolute_difference_as_percent_of_the_mean_size": 17.6, "mean_absolute_difference_in_changes_between_members_as_percent_of_their_mean_size": 9.9}, "r²SCAN against rev-vdW-DF2": {"on_each_member's_sign": {"agree": 12, "disagree": 0}, "on_each_pair's_order": {"agree": 59, "disagree": 0, "too_close_to_tell": 7}, "mean_difference": 0.207, "mean_absolute_difference_as_percent_of_the_mean_size": 8.5, "mean_absolute_difference_in_changes_between_members_as_percent_of_their_mean_size": 10.1}, "r²SCAN+rVV10 against rev-vdW-DF2": {"on_each_member's_sign": {"agree": 2, "disagree": 0}, "on_each_pair's_order": {"agree": 0, "disagree": 0, "too_close_to_tell": 1}, "mean_difference": 0.11, "mean_absolute_difference_as_percent_of_the_mean_size": 18.0, "mean_absolute_difference_in_changes_between_members_as_percent_of_their_mean_size": null}}}]}